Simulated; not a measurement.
{"formula": "SbSBr", "space_group": "Pnma", "property": "large polarons", "method": {"name": "r²SCAN+rVV10, by Fröhlich's model and Feynman's solution of it, from the band masses, the Born charges and the vibrations at Γ, with the response to a field in r²SCAN", "program": "dft", "known_error": "In our tests on six simple semiconductors and halides, the electrons' coupling lay within 20% of the value that follows from measurements in five (listed by Devreese, arXiv:cond-mat/0004497) and was half of it in CuCl (whose measured phonon we took from memory), and holes, edges of d or f bands and compounds of Pb, Bi or Po weren't tested."}, "notes": ["Spin–orbit coupling is left out. Where an edge is made of the levels of Sb or Br, other than s levels, it can change that carrier's mass severalfold, and the other values change with the mass.", "Masses are in electron masses, at the polar phonons' energy from each band edge, and α is the Fröhlich coupling. The model leaves out short-range forces, which can trap a carrier whatever its α.", "Here k is in the reciprocal vectors of the cell that is given.", "The remaining notes are on the crystal's structure and ground state.", "The gap in r²SCAN+rVV10 is typically 20 to 30% too narrow, by our tests."], "caution": "Some of these results are doubtful; see the notes after them.", "structure": {"cell": {"a": 8.332, "b": 3.948, "c": 9.774}, "sites": [["Sb", "4c", 0.1199, 0.25, 0.1331], ["S", "4c", 0.339, 0.25, 0.4531], ["Br", "4c", 0.013, 0.25, 0.6762]], "relaxed_in": "r²SCAN+rVV10", "starting_structure": "a calculated one from the Materials Project"}, "values": {"electron_frohlich_coupling": 2.25, "electron_polaron_binding_meV": 40, "electron_polaron_mass_m_e": 0.72, "hole_frohlich_coupling": 2.84, "hole_polaron_binding_meV": 52, "hole_polaron_mass_m_e": 1.4, "mean_longitudinal_polar_phonon_meV": 18}, "ground_state": {"method": "r²SCAN+rVV10", "program": "dft", "energy_above_hull_meV_per_atom": 0, "magnetic_order": "none"}, "notes_on_the_results": {"notes": ["ε∞ is 7.51 and ε₀ is 99.1, and 1/ε∞ − 1/ε₀, as a mean over directions, is 0.111. The longitudinal polar modes that screen most lie between 9 and 34 meV. One mean stands for them only roughly.", "Electrons, at a point near k = (0.25, 0, 0.33): the conductivity mass is 0.43, and α uses ⟨√m⟩² = 0.49. Summed over the polar modes, α is 2.25, and with a mean phonon of 17 meV the length √(ħ/2mω) is 21.2 Å. The polaron is bound by 40.2 meV, and its mass is 0.72. With the band's anisotropy, the coupling is taken to add to the polaron's mass as α = 2.56 would in a round band. By direction and band, the masses run from about 0.25 to 1.4 or more, so one mass stands for them only roughly. At 0.22 Å⁻¹ from this edge the band is still within 0.04 eV of it, where even the heaviest fitted mass would put it 0.13 eV away. So the band is flatter along that way than the model takes it to be, or has another valley there, and these carriers' values are rough.", "Holes, at a point near k = (0, 0.22, 0): the conductivity mass is 0.77, and α uses ⟨√m⟩² = 0.79. Summed over the polar modes, α is 2.84, and with a mean phonon of 18 meV the length √(ħ/2mω) is 16.5 Å. The polaron is bound by 52.4 meV, and its mass is 1.4.", "The remaining notes are on the crystal's structure and ground state.", "The crystal's relaxation began in space group Pna2_1 with 12 atoms in the primitive cell, and ended within 0.03 Å of the higher symmetry of space group Pnma."]}, "run_times": {"this_property": ["r²SCAN+rVV10 finite-difference Γ-point phonons with their ground state (12 atoms, 60 k-points): 67 s on 16 vCPUs (Intel Xeon).", "r²SCAN DFPT permittivity and Born charges with their ground state (12 atoms, 60 k-points, further k-points of its own for the field's response): 19 s on 16 vCPUs (Intel Xeon).", "r²SCAN+rVV10 single point with band energies, 2 runs (12 atoms, 36 k-points): 10 s (bands at 106 k-points) and 20 s (bands at 197 k-points) on 16 vCPUs (Intel Xeon).", "r²SCAN+rVV10 single point with band energies, 5 runs (12 atoms, 36 k-points): from 10 s (bands at 1 k-point) to 12 s (bands at 10 k-points) on 4 vCPUs (Intel Xeon), summing to 56 s.", "Together these used 35 vCPU-minutes."]}}